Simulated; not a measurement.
{"formula": "NbPd2", "space_group": "Immm", "property": "core-level shift in X-ray photoemission", "of": {"line": "Nb 3d", "reference": "niobium, in space group 229"}, "method": {"name": "r²SCAN without spin–orbit coupling, with a core electron lifted to the Fermi level on one atom in a supercell of 27 atoms, and the valence electrons relaxed (ΔSCF). Our own script subtracts the reference crystal's result", "program": "VASP 6.6.1", "known_error": "In our tests on 43 lines of metals it missed the measured shifts by 0.3 eV on average, and Pd's and Pt's in intermetallics were about 0.6 too high."}, "notes": ["A positive shift is a higher binding energy than the reference's. The initial-state part is from the level's depth in the ground state, and the screening part is positive where the hole is screened less well than in the reference. Satellites, vibrations and surfaces are left out.", "The level's depth is from the crystal's own cell, and the screening part from two runs of the supercell with the same settings, with the hole and without. There the hole's atom is a species of its own, and the others may have softer PAW files.", "The reference was calculated at its measured structure."], "structure": {"cell": {"a": 2.827, "b": 3.93, "c": 8.41}, "sites": [["Nb", "2a", 0, 0, 0], ["Pd", "4i", 0, 0, 0.3336]], "relaxed_in": "r²SCAN", "starting_structure": "a calculated one from the Materials Project"}, "values": {"binding_energy_from_the_fermi_level_eV": 203.44, "binding_energy_shift_eV": 1.14, "initial_state_part_eV": 1.26, "screening_part_eV": -0.12, "counted_from": "the Fermi level", "reference_counted_from": "the Fermi level"}, "ground_state": {"method": "r²SCAN", "program": "our DFT code", "energy_above_hull_meV_per_atom": 0, "magnetic_order": "none"}, "run_times": {"this_property": ["VASP, r²SCAN ground state with its core levels, 2 runs: 19 s (1 atom, 23×23×23 k-mesh) and 3.7 min (3 atoms, 4,608 k-points) on 16 vCPUs (AMD EPYC).", "VASP, r²SCAN ΔSCF core-level binding energy from a ground state and a core-hole run, 2 runs (27 atoms, 4×4×4 k-mesh): 7.0 to 7.2 min each on 16 vCPUs (AMD EPYC).", "Together these used 4.9 vCPU-hours.", "Its runs, timed or not, include those on its reference."]}}